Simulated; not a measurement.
{"formula": "CuAg4Ga2", "space_group": "Cmmm", "property": "electric field gradients and quadrupole couplings", "method": {"name": "r²SCAN", "program": "dft", "known_error": "In our tests on 74 crystals, 83 quadrupole couplings of various elements lay typically 10% from the measured ones, and within 25% four times in five, though small ones can be far off."}, "notes": ["The gradients are for atoms at rest. Vzz is the tensor's principal value of largest size. A coupling is the size of eQVzz/h, for the isotope's tabulated quadrupole moment Q (Stone, IAEA, INDC(NDS)-0833, 2021). A site's number counts its element's sites in the structure's order."], "caution": "Some of these results are doubtful; see the notes after them.", "structure": {"cell": {"a": 7.349, "b": 7.689, "c": 4.177}, "sites": [["Cu", "2a", 0, 0, 0], ["Ag", "4e", 0.25, 0.25, 0], ["Ag", "4h", 0.3113, 0, 0.5], ["Ga", "4j", 0, 0.1942, 0.5]], "relaxed_in": "r²SCAN", "starting_structure": "a calculated one from the Alexandria database"}, "values": {"sites": {"Cu": {"Vzz_1e21_V_per_m2": 1.21, "asymmetry": 0.57, "Vzz_axis": "along c", "isotope": "63Cu", "quadrupole_coupling_size_MHz": 6.42, "highest_NQR_line_MHz": 3.37}, "Ag1": {"Vzz_1e21_V_per_m2": 5.68, "asymmetry": 0.89}, "Ag2": {"Vzz_1e21_V_per_m2": -3.1, "asymmetry": 0.2}, "Ga": {"Vzz_1e21_V_per_m2": 3.01, "asymmetry": 0.56, "isotope": "69Ga", "quadrupole_coupling_size_MHz": 12.4, "highest_NQR_line_MHz": 6.54}}}, "ground_state": {"method": "r²SCAN", "program": "dft", "energy_above_hull_meV_per_atom": 89, "magnetic_order": "none"}, "notes_on_the_results": {"notes": ["By Löwdin's projections, Cu's d orbitals hold 9.75 electrons, and dxy + dx²−y² − (dxz + dyz)/2 − dz² is +0.04, with z along the axis of Vzz. These counts move charge from anions to cations, so they compare only between sites with like neighbours, and to about 0.03 electron. A positive imbalance makes Vzz more positive, but uneven p orbitals, which aren't counted, often outweigh it.", "At Ag1, Ag2 and Ga, a coarser mesh of k-points may change the gradient by up to a quarter, or by 0.04 × 10²¹ V/m² where it is small.", "Where the asymmetry is near 1, Vzz's sign and axis say little."]}, "run_times": {"this_property": ["r²SCAN single point with electric field gradients, 2 runs (7 atoms): 14 s (1,584 k-points) and 23 s (3,328 k-points) on 16 vCPUs (AMD EPYC).", "r²SCAN single point (7 atoms, 800 k-points): 32 s on 4 vCPUs (AMD EPYC).", "Together these used 12 vCPU-minutes."]}}